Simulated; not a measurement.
{"subject": "A step of wet etching: the Ge–Si bond of Ge(OSiH₃)₂(SiH₃)–SiH₃, attacked in water by H₂O₂, as an oxidant, with 3 further water molecules", "context": "The cluster is a free molecule that stands for one site of SiGe under its native oxide, with no lattice to hold it. The etchant is met in peroxide baths. Clusters and etchants are crossed systematically, so this needn't be a workable etch, and one step's rate isn't a film's etch rate.", "cluster_smiles": "[SiH3][O][Ge:1]([SiH3])([O][SiH3])[SiH3:2]", "etchant_smiles": "[OH:3][OH:4]", "numbered_atoms": "1 is the centre, 2 leaves it, and 3 or an atom like it attacks, and parts from 4. Protons on N, O, S and halogens are free to move, so the names are of the starting forms.", "total_charge": 0, "method": {"search": "A learned potential (OrbMol-v2), with a correction for the solvent that we fitted to DFT, searched at random for the complexes, intermediates and saddles, with protons passing directly or by way of the other molecules. It kept only paths on which the named etchant breaks the named bond, though a water may bind the centre too, and which leave the cluster's other bonds whole. So an attack by another of the molecules, on another bond or on a capping group may be faster. Most of that search ran on a quicker network that we taught to copy the potential, which then refined the lowest. All structures are closed shells, so no path by way of radicals, or of the solid's own electrons and holes, was searched.", "structures_and_vibrations": "B3LYP-D4 in PySCF, in a C-PCM continuum of water with SMD's radii (but at least 2 Å for metals), then converged the lowest candidates, followed each saddle downhill to both its ends by relaxations in short steps, and gave the vibrations, by differences of its forces. Its basis is def2-SVP on H to F, and def2-TZVP on heavier atoms without the main groups' f functions, with diffuse functions on N, chalcogens and halogens. Every structure, vibration and energy here is from DFT or beyond. ", "energies": "Final energies are single points by PySCF, in the def2-TZVPD basis with density fitting, in SMD's continuum of water at 25 °C, with SMD18's radii for Br and I and at least 2 Å for each metal. Elements past Kr have def2's scalar-relativistic core potentials, and there is no other relativity, no spin–orbit coupling and no counterpoise correction. The second continuum is C-PCM, with 1.2 times the van der Waals radii (1.32 Å for H, and at least 2.4 Å for metals) and no surface tensions. The values in a vacuum are on the same structures. There most ions with two or more negative charges don't bind their last electrons, which only the basis holds in. CCSD(T) is a composite estimate of its basis limit in a vacuum, with ωB97M-V's solvation energy added: Hartree–Fock in quadruple zeta, MP2's correlation extrapolated from triple and quadruple zeta (both by PySCF), and Psi4's DLPNO-CCSD(T) less its local MP2 in triple zeta, with its normal cut-offs, but for a tight one on pairs and looser ones on triples. The bases are jun-cc-pV(n+d)Z for H, B to F and Al to Cl, cc-pwCVnZ for the d block, and aug-cc-pwCVnZ less its highest diffuse shell for the heavier p block, with core potentials from Cu on. The d block's outer cores and the heavier p block's d shells are correlated, and other cores are frozen. On 14 small reactions of ours, the local approximation was 0.014 eV (0.6% of their mean size) from canonical CCSD(T) on average, and at most 0.04 eV (3%), and bound every complex a little too weakly.", "charges_and_bond_orders": "Charges, Wiberg's bond orders (both in intrinsic atomic orbitals) and frontier levels are ωB97M-V's in SMD. Atoms are numbered by their lines in that point's own structure, and angles are in degrees.", "free_energies": "A free energy adds to each method's energy the zero-point and thermal terms of a rigid rotor and harmonic oscillator, with Grimme's free-rotor entropy for soft modes, at 1 mol/L. Each state is the lowest arrangement that was found for it, with no symmetry number or entropy of conformers, so values are for one bond. Changes of conformer and of hydrogen bonds, the moves of protons away from an intermediate's centre or within the reactants' and products' complexes, and a metal's uptake of water are all taken to be fast.", "barriers_and_rates": "The barrier is the largest rise in free energy along the path, from the separate reactants, their complex, or any intermediate that is reached before that rise's top. B3LYP-D4, with estimated thermal terms, judges which minima off the path are so reached. But where such a minimum seemed deep enough to raise the barrier, and its way in lay within about 30 kJ/mol of that top, ωB97M-V at 25 °C settles it for all methods. Every method's barrier is along the path that is lowest by ωB97M-V, which needn't be its own lowest. Rates are Eyring's, with no tunnelling or recrossing. The continuum is that of pure water at 25 °C at every temperature, which is a rough stand-in for a hot or concentrated bath, and its own entropy is counted in the energy. Bringing molecules together costs a gas's entropy here, so a barrier from the separate reactants probably grows too fast with temperature, by roughly 15 kJ/mol in 100 K, and these rates give no reliable activation energy."}, "known_errors": "These calculations missed their check against measurements, in every method. On 31 measured rates of molecules in water, ωB97M-V's barriers are 13 kJ/mol (17%) off on average, which is over a hundredfold in rate. It orders 49 of 53 clearly different pairs of molecules' rates rightly, but its differences are about as far off as the measured ones are large. Against 19 etch rates of Si, Ge and their compounds, each taken as one site's barrier, it's 27 kJ/mol (30%) off, and orders only 16 of 21 clear pairs rightly, so it doesn't predict selectivities. Its 22 activation energies are 30 kJ/mol (51%) too low on average. No molecule tested an oxidation, fluoride's attack on Si, or any bond of Si or Ge but Si–O, and nothing tested HfO₂, ZrO₂, a low-k film or any III–V compound but AlN. For bonds of Ge, ωB97M-V rightly makes SiGe slower than Si in TMAH, but with a barrier 40 kJ/mol (46%) too high. That of Ge in H₂O₂ is 57 (83%) too high, which wrongly makes it slower than Si there, though it really etches far faster. In our oxidations by peroxides, ωB97M-V is on average 14 kJ/mol (about 12% of the barrier) above CCSD(T) at 100 highest saddles whose O–O is over 1.7 Å, by up to 49, but on average level with it at 292 shorter ones. So a barrier with a long O–O is probably too high, and its choice between two mechanisms with unlike O–O lengths is unreliable. The products' complex is the lowest oxidised form that was found, which may lie further steps beyond the last saddle. In our own tests, three new searches in place of the one, with an earlier and less thorough way of following them up, moved 102 barriers by 4 kJ/mol (6%) on average, 13 of them by over 10, and by at most 26. Converging and vibrating the structures again in a triple-zeta basis on every atom moved 21 smaller cases' barriers by 1.2 kJ/mol (1.4%) on average, and by at most 4. The forces leave out the grid's response. Adding it, on a finer grid, moved 34 structures' free energies by 0.3 kJ/mol on average (0.4% of a typical barrier), and by at most 3.", "separate_reactants": {"about": "The zero of every level is the cluster alone at 1 mol/L, and the etchant together with its waters at 1 mol/L, each in the continuum.", "cluster": {"centre": "Ge3", "centre's_charge": 0.85, "centre's_neighbours": [{"atoms": "Ge3–Si5", "group": "SiH₃, which leaves", "length_ang": 2.408, "bond_order": 0.93, "charge": 0.42}, {"atoms": "Ge3–O2", "group": "O(Si)", "length_ang": 1.819, "bond_order": 0.71, "charge": -0.98, "hydrogen_bonds_accepted": 0, "angle_from_the_leaving_atom": 110}, {"atoms": "Ge3–Si4", "group": "SiH₃", "length_ang": 2.4, "bond_order": 0.94, "charge": 0.45, "angle_from_the_leaving_atom": 126}, {"atoms": "Ge3–O6", "group": "O(Si)", "length_ang": 1.822, "bond_order": 0.7, "charge": -0.98, "hydrogen_bonds_accepted": 0, "angle_from_the_leaving_atom": 106}], "highest_filled_eV": -9.34, "lowest_empty_eV": 0.742}, "etchant_with_its_waters": {"molecules": "H₂O₂ + 3 H₂O", "highest_filled_eV": -10.452}}, "mechanism": "oxidation in several steps", "lowest_path_found": [{"point": "the reactants' complex", "molecules": "GeSi₄H₁₂O₂ + H₂O₂ + 3 H₂O", "free_energy_at_25_C_kJ_per_mol": {"ωB97M-V": 20.4, "PBE0-D3(BJ)": 22.2, "r²SCAN-D4": 18.6, "LC-ωPBE-D3(BJ)": 22.7, "ωB97M-V in C-PCM": 20.8}, "energy_without_thermal_terms_by_ωB97M-V_kJ_per_mol": -41.1, "centre": "Ge3", "centre's_charge": 0.81, "centre's_neighbours": [{"atoms": "Ge3–Si7", "group": "SiH₃, which leaves", "length_ang": 2.403, "bond_order": 0.94, "charge": 0.44}, {"atoms": "Ge3–O2", "group": "O(Si)", "length_ang": 1.835, "bond_order": 0.68, "charge": -0.98, "hydrogen_bonds_accepted": 0, "angle_from_the_leaving_atom": 103}, {"atoms": "Ge3–Si4", "group": "SiH₃", "length_ang": 2.405, "bond_order": 0.94, "charge": 0.44, "angle_from_the_leaving_atom": 126}, {"atoms": "Ge3–O5", "group": "O(Si)", "length_ang": 1.84, "bond_order": 0.67, "charge": -0.95, "hydrogen_bonds_accepted": 1, "angle_from_the_leaving_atom": 110}]}, {"point": "saddle 1", "what": "Between the two ends of its descents, Si7–O9 forms, H26 moves from O9 to O12 and H31 moves from O12 to O11.", "unstable_mode_per_cm": "530i", "that_mode_mostly_changes": ["O11–H31", "O12–H31"], "free_energy_at_25_C_kJ_per_mol": {"ωB97M-V": 72.9, "PBE0-D3(BJ)": 66.8, "r²SCAN-D4": 57.5, "LC-ωPBE-D3(BJ)": 73.9, "ωB97M-V in C-PCM": 77.9}, "energy_without_thermal_terms_by_ωB97M-V_kJ_per_mol": 21.7, "note": "By ωB97M-V, with the thermal terms, it lies under a neighbouring minimum, and so is no barrier from that side.", "centre": "Ge3", "centre's_charge": 0.79, "centre's_neighbours": [{"atoms": "Ge3–Si7", "group": "SiH₃(O), which leaves", "length_ang": 2.414, "bond_order": 0.86, "charge": 0.57}, {"atoms": "Ge3–O2", "group": "O(Si)", "length_ang": 1.833, "bond_order": 0.7, "charge": -0.97, "hydrogen_bonds_accepted": 0, "angle_from_the_leaving_atom": 110}, {"atoms": "Ge3–Si4", "group": "SiH₃", "length_ang": 2.405, "bond_order": 0.93, "charge": 0.41, "angle_from_the_leaving_atom": 131}, {"atoms": "Ge3–O5", "group": "O(Si)", "length_ang": 1.867, "bond_order": 0.63, "charge": -0.96, "hydrogen_bonds_accepted": 1, "angle_from_the_leaving_atom": 105}], "other_changing_bonds": [{"atoms": "Si7–O9", "length_ang": 1.962, "bond_order": 0.32}, {"atoms": "O9–H26", "length_ang": 1.471, "bond_order": 0.22}, {"atoms": "O11–H31", "length_ang": 1.247, "bond_order": 0.39}, {"atoms": "O12–H26", "length_ang": 1.047, "bond_order": 0.62}, {"atoms": "O12–H31", "length_ang": 1.173, "bond_order": 0.46}]}, {"point": "intermediate 1", "what": "an intermediate with the bond whole", "molecules": "GeSi₄H₁₃O₄⁻ + H₃O⁺ + 2 H₂O", "free_energy_at_25_C_kJ_per_mol": {"ωB97M-V": 80.0, "PBE0-D3(BJ)": 75.4, "r²SCAN-D4": 67.5, "LC-ωPBE-D3(BJ)": 83.1, "ωB97M-V in C-PCM": 87.6}, "energy_without_thermal_terms_by_ωB97M-V_kJ_per_mol": 17.1, "centre": "Ge3", "centre's_charge": 0.77, "centre's_neighbours": [{"atoms": "Ge3–Si7", "group": "SiH₃(O), which leaves", "length_ang": 2.421, "bond_order": 0.84, "charge": 0.6}, {"atoms": "Ge3–O2", "group": "O(Si)", "length_ang": 1.834, "bond_order": 0.7, "charge": -0.97, "hydrogen_bonds_accepted": 0, "angle_from_the_leaving_atom": 111}, {"atoms": "Ge3–Si4", "group": "SiH₃", "length_ang": 2.408, "bond_order": 0.93, "charge": 0.41, "angle_from_the_leaving_atom": 132}, {"atoms": "Ge3–O5", "group": "O(Si)", "length_ang": 1.882, "bond_order": 0.61, "charge": -0.95, "hydrogen_bonds_accepted": 1, "angle_from_the_leaving_atom": 105}]}, {"point": "held point 1", "what": "No clearly lower saddle was found for this part, in which Ge3–Si7 breaks. So B3LYP-D4 held that bond at a series of lengths, and relaxed each structure from its neighbour, starting from an arrangement that the learned potential had searched for. All of that scan lies under a minimum with the bond whole, in another arrangement, so this is that minimum, with the bond held. Any barrier between the two arrangements isn't counted.", "scan's_lengths_ang": [2.75, 2.91, 3.07, 3.23, 3.39, 3.54, 3.71, 3.86, 4.03, 4.18], "scan's_B3LYP-D4_energies_above_a_minimum_with_the_bond_whole_kJ_per_mol": [-30.2, -30.6, -30.0, -29.1, -27.7, -25.7, -23.5, -21.1, -18.8, -16.6], "free_energy_at_25_C_kJ_per_mol": {"ωB97M-V": 78.5, "PBE0-D3(BJ)": 73.9, "r²SCAN-D4": 65.9, "LC-ωPBE-D3(BJ)": 81.6, "ωB97M-V in C-PCM": 86.1}, "energy_without_thermal_terms_by_ωB97M-V_kJ_per_mol": 17.1, "note": "By ωB97M-V, with the thermal terms, it lies under a neighbouring minimum, and so is no barrier from that side.", "centre": "Ge3", "centre's_charge": 0.77, "centre's_neighbours": [{"atoms": "Ge3–Si7", "group": "SiH₃(O), which leaves", "length_ang": 2.421, "bond_order": 0.84, "charge": 0.6}, {"atoms": "Ge3–O2", "group": "O(Si)", "length_ang": 1.834, "bond_order": 0.7, "charge": -0.97, "hydrogen_bonds_accepted": 0, "angle_from_the_leaving_atom": 111}, {"atoms": "Ge3–Si4", "group": "SiH₃", "length_ang": 2.408, "bond_order": 0.93, "charge": 0.41, "angle_from_the_leaving_atom": 132}, {"atoms": "Ge3–O5", "group": "O(Si)", "length_ang": 1.882, "bond_order": 0.61, "charge": -0.95, "hydrogen_bonds_accepted": 1, "angle_from_the_leaving_atom": 105}]}, {"point": "intermediate 2", "what": "an intermediate with the bond broken and nothing in its place", "molecules": "GeSi₃H₉O₂⁻ + SiH₄O₂ + H₃O⁺ + 2 H₂O", "free_energy_at_25_C_kJ_per_mol": {"ωB97M-V": 55.3, "PBE0-D3(BJ)": 61.1, "r²SCAN-D4": 50.2, "LC-ωPBE-D3(BJ)": 84.5, "ωB97M-V in C-PCM": 57.2}, "energy_without_thermal_terms_by_ωB97M-V_kJ_per_mol": -9.3, "centre": "Ge3", "centre's_charge": 0.4, "centre's_neighbours": [{"atoms": "Ge3–Si7", "group": "SiH₃(O), which leaves", "length_ang": 5.553, "bond_order": 0, "charge": 1.01}, {"atoms": "Ge3–O2", "group": "O(Si)", "length_ang": 1.961, "bond_order": 0.61, "charge": -0.95, "hydrogen_bonds_accepted": 1, "angle_from_the_leaving_atom": 56}, {"atoms": "Ge3–Si4", "group": "SiH₃", "length_ang": 2.502, "bond_order": 0.98, "charge": 0.32, "angle_from_the_leaving_atom": 43}, {"atoms": "Ge3–O5", "group": "O(Si)", "length_ang": 1.985, "bond_order": 0.57, "charge": -0.94, "hydrogen_bonds_accepted": 1, "angle_from_the_leaving_atom": 83}]}, {"point": "saddle 2", "what": "Between the two ends of its descents, Ge3–O9 forms, O8–O9 breaks, H28 moves from O10 to O11 and H30 moves from O11 to O8.", "unstable_mode_per_cm": "34i", "that_mode_mostly_changes": ["Ge3–O9"], "free_energy_at_25_C_kJ_per_mol": {"ωB97M-V": 84.9, "PBE0-D3(BJ)": 88.1, "r²SCAN-D4": 73.8, "LC-ωPBE-D3(BJ)": 114.1, "ωB97M-V in C-PCM": 89.4}, "energy_without_thermal_terms_by_ωB97M-V_kJ_per_mol": 29.7, "centre": "Ge3", "centre's_charge": 0.5, "centre's_neighbours": [{"atoms": "Ge3–Si7", "group": "SiH₃(O), which leaves", "length_ang": 3.141, "bond_order": 0.18, "charge": 0.93}, {"atoms": "Ge3–O2", "group": "O(Si)", "length_ang": 1.969, "bond_order": 0.55, "charge": -0.94, "hydrogen_bonds_accepted": 1, "angle_from_the_leaving_atom": 94}, {"atoms": "Ge3–Si4", "group": "SiH₃", "length_ang": 2.484, "bond_order": 0.95, "charge": 0.33, "angle_from_the_leaving_atom": 151}, {"atoms": "Ge3–O5", "group": "O(Si)", "length_ang": 1.904, "bond_order": 0.65, "charge": -0.99, "hydrogen_bonds_accepted": 0, "angle_from_the_leaving_atom": 114}, {"atoms": "Ge3–O9", "group": "O(O)(Si)", "length_ang": 2.92, "bond_order": 0.07, "charge": -0.55, "hydrogen_bonds_accepted": 0, "angle_from_the_leaving_atom": 33}], "other_changing_bonds": [{"atoms": "O8–O9", "length_ang": 1.491, "bond_order": 0.96}, {"atoms": "O10–H28", "length_ang": 1.026, "bond_order": 0.65}, {"atoms": "O11–H28", "length_ang": 1.544, "bond_order": 0.18}]}, {"point": "the products' complex", "molecules": "GeSi₄H₁₂O₃ + 4 H₂O", "free_energy_at_25_C_kJ_per_mol": {"ωB97M-V": -428.9, "PBE0-D3(BJ)": -410.1, "r²SCAN-D4": -422.5, "LC-ωPBE-D3(BJ)": -422.6, "ωB97M-V in C-PCM": -427.8}, "energy_without_thermal_terms_by_ωB97M-V_kJ_per_mol": -492.9, "centre": "Ge3", "centre's_charge": 1.31, "centre's_neighbours": [{"atoms": "Ge3–Si7", "group": "SiH₃(O), which leaves", "length_ang": 3.151, "bond_order": 0, "charge": 1.0}, {"atoms": "Ge3–O2", "group": "O(Si)", "length_ang": 1.797, "bond_order": 0.71, "charge": -0.96, "hydrogen_bonds_accepted": 1}, {"atoms": "Ge3–Si4", "group": "SiH₃", "length_ang": 2.395, "bond_order": 0.9, "charge": 0.48}, {"atoms": "Ge3–O5", "group": "O(Si)", "length_ang": 1.787, "bond_order": 0.73, "charge": -0.97, "hydrogen_bonds_accepted": 0}, {"atoms": "Ge3–O9", "group": "O(Si)", "length_ang": 1.799, "bond_order": 0.72, "charge": -0.95, "hydrogen_bonds_accepted": 1}]}], "barrier": {"at_25_C_kJ_per_mol": {"ωB97M-V": 84.9, "PBE0-D3(BJ)": 88.1, "r²SCAN-D4": 73.8, "LC-ωPBE-D3(BJ)": 114.1, "ωB97M-V in C-PCM": 89.4}, "range_over_the_methods_kJ_per_mol": 40.3, "that_range_as_percent_of_ωB97M-V's_barrier": 47, "by_ωB97M-V_it_runs": "from the separate reactants to saddle 2", "its_parts_by_ωB97M-V_kJ_per_mol": {"energy_in_a_vacuum": 14.1, "the_continuum": 15.6, "zero_point_energy": 0.8, "thermal_enthalpy": -1.1, "minus_T_times_entropy": 55.4}, "the_same_rise_by_the_structures'_B3LYP-D4_kJ_per_mol": 79.1}, "rates": [{"celsius": 25, "barrier_by_ωB97M-V_kJ_per_mol": 84.9, "log10_of_the_rate_per_second_with_1_mol_per_L_of_etchant": {"ωB97M-V": -2.1, "PBE0-D3(BJ)": -2.6, "r²SCAN-D4": -0.1, "LC-ωPBE-D3(BJ)": -7.2, "ωB97M-V in C-PCM": -2.9}, "log10_of_the_dilute_rate_constant_from_the_separate_reactants_by_ωB97M-V_L_per_mol_s": -2.1}, {"celsius": 80, "barrier_by_ωB97M-V_kJ_per_mol": 95.8, "log10_of_the_rate_per_second_with_1_mol_per_L_of_etchant": {"ωB97M-V": -1.3, "PBE0-D3(BJ)": -1.8, "r²SCAN-D4": 0.3, "LC-ωPBE-D3(BJ)": -5.6, "ωB97M-V in C-PCM": -2.0}}], "another_path": {"mechanism": "oxidation in several steps", "points": ["the reactants' complex", "saddle 1", "intermediate 1", {"point": "saddle 3", "what": "Between the two ends of its descents, Ge3–O9 forms, Ge3–Si7 breaks, O8–O9 breaks, H26 moves from O12 to O8, H28 moves from O10 to O11 and H29 moves from O11 to O12.", "unstable_mode_per_cm": "330i", "that_mode_mostly_changes": ["O8–O9", "Ge3–O9"], "free_energy_at_25_C_kJ_per_mol": {"ωB97M-V": 106.5, "PBE0-D3(BJ)": 94.5, "r²SCAN-D4": 64.2, "LC-ωPBE-D3(BJ)": 135.9, "ωB97M-V in C-PCM": 110.1}, "energy_without_thermal_terms_by_ωB97M-V_kJ_per_mol": 46.2, "centre": "Ge3", "centre's_charge": 0.61, "centre's_neighbours": [{"atoms": "Ge3–Si7", "group": "SiH₃(O), which leaves", "length_ang": 2.839, "bond_order": 0.34, "charge": 0.85}, {"atoms": "Ge3–O2", "group": "O(Si)", "length_ang": 1.87, "bond_order": 0.67, "charge": -0.98, "hydrogen_bonds_accepted": 0, "angle_from_the_leaving_atom": 105}, {"atoms": "Ge3–Si4", "group": "SiH₃", "length_ang": 2.453, "bond_order": 0.94, "charge": 0.36, "angle_from_the_leaving_atom": 131}, {"atoms": "Ge3–O5", "group": "O(Si)", "length_ang": 1.928, "bond_order": 0.59, "charge": -0.94, "hydrogen_bonds_accepted": 1, "angle_from_the_leaving_atom": 120}, {"atoms": "Ge3–O9", "group": "O(O)(Si)", "length_ang": 2.744, "bond_order": 0.13, "charge": -0.54, "hydrogen_bonds_accepted": 1, "angle_from_the_leaving_atom": 36}], "other_changing_bonds": [{"atoms": "O8–O9", "length_ang": 1.587, "bond_order": 0.86}, {"atoms": "O10–H28", "length_ang": 1.047, "bond_order": 0.61}, {"atoms": "O11–H28", "length_ang": 1.474, "bond_order": 0.22}]}, "the products' complex"], "barrier_at_25_C_kJ_per_mol": {"ωB97M-V": 106.5, "PBE0-D3(BJ)": 94.5, "r²SCAN-D4": 67.5, "LC-ωPBE-D3(BJ)": 135.9, "ωB97M-V in C-PCM": 110.1}}, "net_reaction": {"about": "That bond's reaction with the neutral reagent, between separate molecules in the continuum with no explicit water, each at 1 mol/L but for water, which is pure. The path's own products may differ from these, as by taking up water. Against eight measured equilibria, ωB97M-V's net reactions are 28 kJ/mol (109%) too favourable for the four in which HF replaces a borate's OH, and 6 (47%) off on average for the rest.", "smiles": "OO + [SiH3][O][Ge]([SiH3])([SiH3])[O][SiH3] >> O + [SiH3][O][Ge]([SiH3])([O][SiH3])[O][SiH3]", "free_energy_at_25_C_kJ_per_mol": {"ωB97M-V": -456.5, "PBE0-D3(BJ)": -434.2, "r²SCAN-D4": -447.4, "LC-ωPBE-D3(BJ)": -450.6, "CCSD(T)": -465.0, "ωB97M-V in C-PCM": -457.9}, "energy_without_thermal_terms_by_ωB97M-V_kJ_per_mol": -473.7}, "other_saddles_or_held_points": {"about": "These are the structures' own B3LYP-D4 energies, with no thermal terms, above the reactants' complex. None is on the paths above.", "list": [{"between": ["intermediate 2", "an intermediate with the bond broken and nothing in its place"], "is_a_saddle": false, "energy_kJ_per_mol": 51.4, "changing_bonds_ang": ["Si–O 3.37"]}, {"between": ["an intermediate with the bond broken and nothing in its place", "an intermediate with the bond broken and nothing in its place"], "is_a_saddle": false, "energy_kJ_per_mol": 52.9, "changing_bonds_ang": ["Si–O 3.37"]}, {"between": ["the products' complex", "an intermediate with the bond broken and nothing in its place"], "is_a_saddle": true, "energy_kJ_per_mol": 63.2, "changing_bonds_ang": ["O–H 1.40", "Ge–O 2.60", "O–O 1.56", "O–H 1.46", "O–H 1.05", "O–H 1.07"]}, {"between": ["the products' complex", "an intermediate with the bond broken and nothing in its place"], "is_a_saddle": true, "energy_kJ_per_mol": 67.0, "changing_bonds_ang": ["Ge–O 2.74", "O–O 1.62", "O–H 1.04", "O–H 1.51"]}, {"between": ["the reactants' complex", "intermediate 2"], "is_a_saddle": true, "energy_kJ_per_mol": 80.8, "changing_bonds_ang": ["Ge–Si 2.60", "Si–O 1.81", "O–H 1.56", "O–H 1.02"]}, {"between": ["the reactants' complex", "an intermediate with the bond broken and nothing in its place"], "is_a_saddle": true, "energy_kJ_per_mol": 83.8, "changing_bonds_ang": ["Ge–Si 2.56", "Si–O 1.84", "O–H 1.02", "O–H 1.55"]}, {"between": ["an intermediate with the bond broken and nothing in its place", "an intermediate with the bond broken and nothing in its place"], "is_a_saddle": false, "energy_kJ_per_mol": 84.6, "changing_bonds_ang": ["Si–O 3.37"]}]}, "starts_in_the_search": 7583, "series": ["Ge–SiH₃, with SiH₃ or OSiH₃ on the centre, in which what changes is the number of OSiH₃ groups on the centre", "Ge(OSiH₃)₂(SiH₃)–SiH₃ with each etchant"], "structures_ang": {"the separate cluster": ["Si -0.005 -1.655 -2.049", "O -0.300 -0.248 -1.256", "Ge 0.333 0.657 0.190", "Si 0.072 2.978 -0.361", "Si 2.351 -0.391 0.980", "O -0.933 0.296 1.449", "Si -2.214 -0.737 1.462", "H -1.198 -2.535 -1.968", "H 0.291 -1.371 -3.475", "H 1.157 -2.356 -1.442", "H 1.013 3.329 -1.453", "H 0.357 3.797 0.842", "H -1.330 3.180 -0.801", "H 2.025 -1.772 1.409", "H 2.853 0.398 2.132", "H 3.362 -0.408 -0.105", "H -2.766 -0.748 2.838", "H -3.272 -0.299 0.516", "H -1.796 -2.114 1.091"], "the reactants' complex": ["Si -0.958 2.152 -3.314", "O -1.534 1.688 -1.848", "Ge -0.760 1.225 -0.249", "Si 0.998 2.814 0.159", "O -0.006 -0.379 -0.743", "Si -0.708 -1.616 -1.587", "Si -2.661 0.834 1.168", "O 1.672 0.363 2.615", "O 0.263 0.329 2.311", "O 1.839 -3.384 1.224", "O 2.428 -0.861 0.324", "O -0.285 -2.269 2.541", "H -1.520 1.273 -4.370", "H 0.527 2.059 -3.347", "H -1.354 3.555 -3.598", "H 0.872 3.339 1.538", "H 0.812 3.917 -0.817", "H 2.320 2.180 -0.046", "H -0.680 -1.344 -3.045", "H -2.120 -1.784 -1.156", "H 0.060 -2.850 -1.302", "H -2.551 -0.509 1.784", "H -2.695 1.879 2.219", "H -3.891 0.913 0.342", "H 2.077 -0.027 1.794", "H -1.098 -2.443 2.042", "H 1.565 -3.926 0.468", "H 2.163 -2.541 0.826", "H 0.034 -0.642 2.422", "H 3.160 -0.554 -0.231", "H 1.596 -0.652 -0.169", "H 0.433 -2.741 2.046"], "saddle 1": ["Si 3.242 -1.956 1.563", "O 2.143 -1.568 0.408", "Ge 0.537 -0.685 0.372", "Si -0.720 -1.855 -1.311", "O 1.077 0.863 -0.521", "Si 2.566 1.301 -1.079", "Si -0.074 0.046 2.591", "O -2.258 -1.486 1.597", "O -1.951 -0.144 2.054", "O -1.676 1.145 -3.678", "O -1.153 2.134 -1.242", "O -2.883 1.365 0.266", "H 4.086 -0.789 1.928", "H 4.120 -3.022 1.016", "H 2.580 -2.466 2.792", "H 0.067 -1.889 -2.573", "H -2.007 -1.165 -1.567", "H -0.980 -3.247 -0.867", "H 2.423 2.648 -1.685", "H 3.061 0.357 -2.112", "H 3.559 1.365 0.022", "H 1.415 0.291 2.918", "H -0.529 1.450 2.831", "H -0.298 -1.023 3.605", "H -2.495 -1.942 2.424", "H -2.491 0.743 1.011", "H -2.280 0.388 -3.612", "H -2.121 1.766 -4.277", "H -1.359 1.786 -2.154", "H -0.286 1.718 -0.979", "H -2.036 1.739 -0.455", "H -3.280 2.132 0.711"], "intermediate 1": ["Si 3.425 -1.134 1.744", "O 2.275 -1.102 0.574", "Ge 0.542 -0.515 0.454", "Si -0.504 -2.109 -1.016", "O 0.836 0.947 -0.692", "Si 2.265 1.529 -1.289", "Si -0.172 0.466 2.549", "O -1.977 -1.587 1.948", "O -1.940 -0.152 2.173", "O -1.765 0.364 -3.783", "O -1.444 1.730 -1.599", "O -3.139 0.927 0.084", "H 4.435 -2.155 1.362", "H 2.848 -1.503 3.062", "H 4.107 0.179 1.873", "H 0.223 -2.148 -2.313", "H -1.915 -1.727 -1.267", "H -0.460 -3.458 -0.396", "H 1.930 2.722 -2.105", "H 2.942 0.528 -2.149", "H 3.183 1.924 -0.194", "H 1.254 1.050 2.712", "H -0.877 1.787 2.613", "H -0.105 -0.429 3.743", "H -2.019 -1.945 2.853", "H -2.691 0.516 0.887", "H -0.931 -0.075 -4.021", "H -2.394 -0.363 -3.646", "H -1.584 1.190 -2.450", "H -0.523 1.476 -1.245", "H -2.148 1.410 -0.892", "H -3.678 1.656 0.428"], "held point 1": ["Si 3.425 -1.134 1.744", "O 2.275 -1.102 0.574", "Ge 0.542 -0.515 0.454", "Si -0.504 -2.109 -1.016", "O 0.836 0.947 -0.692", "Si 2.265 1.529 -1.289", "Si -0.172 0.466 2.549", "O -1.977 -1.587 1.948", "O -1.940 -0.152 2.173", "O -1.765 0.364 -3.783", "O -1.444 1.730 -1.599", "O -3.139 0.927 0.084", "H 4.435 -2.155 1.362", "H 2.848 -1.503 3.062", "H 4.107 0.179 1.873", "H 0.223 -2.148 -2.313", "H -1.915 -1.727 -1.267", "H -0.460 -3.458 -0.396", "H 1.930 2.722 -2.105", "H 2.942 0.528 -2.149", "H 3.183 1.924 -0.194", "H 1.254 1.050 2.712", "H -0.877 1.787 2.613", "H -0.105 -0.429 3.743", "H -2.019 -1.945 2.853", "H -2.691 0.516 0.887", "H -0.931 -0.075 -4.021", "H -2.394 -0.363 -3.646", "H -1.584 1.190 -2.450", "H -0.523 1.476 -1.245", "H -2.148 1.410 -0.892", "H -3.678 1.656 0.428"], "intermediate 2": ["Si -2.802 0.049 -0.411", "O -1.436 0.940 -0.175", "Ge -1.109 1.887 1.511", "Si 1.089 2.888 0.860", "O -0.303 0.276 2.344", "Si -0.897 -0.434 3.709", "Si 2.772 0.948 -2.348", "O 0.261 0.519 -2.056", "O 1.523 0.363 -1.362", "O -0.275 -3.004 -0.068", "O 1.136 -1.087 0.826", "O -0.313 -2.153 -2.624", "H -4.014 0.825 -0.039", "H -2.788 -1.198 0.401", "H -2.879 -0.321 -1.847", "H 1.105 3.444 -0.526", "H 1.340 4.058 1.759", "H 2.296 2.017 0.992", "H -0.269 -1.773 3.842", "H -0.581 0.371 4.918", "H -2.373 -0.591 3.630", "H 2.796 0.172 -3.607", "H 2.565 2.384 -2.622", "H 3.963 0.693 -1.512", "H -0.375 0.742 -1.285", "H -1.177 -2.202 -3.061", "H -1.172 -2.954 0.300", "H -0.369 -2.750 -1.027", "H 0.539 -0.500 1.468", "H 0.554 -1.881 0.497", "H 1.338 -0.539 0.017", "H -0.144 -1.190 -2.504"], "saddle 2": ["Si -1.709 0.626 1.574", "O -0.400 0.441 0.593", "Ge -0.269 1.013 -1.287", "Si 1.026 3.047 -0.691", "O -1.959 1.890 -1.235", "Si -3.408 1.506 -1.877", "Si -0.400 -1.909 -2.432", "O 2.074 -2.645 -1.869", "O 1.164 -1.463 -1.875", "O 1.779 -0.352 1.536", "O 2.133 -2.808 0.871", "O 1.494 -0.195 4.119", "H -2.007 2.051 1.866", "H -2.924 -0.004 0.998", "H -1.391 -0.054 2.859", "H 1.143 4.015 -1.825", "H 0.424 3.802 0.450", "H 2.428 2.720 -0.287", "H -3.681 2.299 -3.108", "H -4.490 1.800 -0.900", "H -3.490 0.064 -2.241", "H -0.803 -1.232 -3.683", "H -1.439 -1.817 -1.384", "H -0.225 -3.352 -2.747", "H 2.869 -2.253 -2.275", "H 1.851 0.627 4.494", "H 1.700 -0.286 2.545", "H 1.931 -1.335 1.286", "H 2.963 -3.174 1.214", "H 2.217 -2.834 -0.112", "H 0.539 -0.154 4.295", "H 0.864 -0.034 1.130"], "the products' complex": ["Si -2.221 -2.245 0.621", "O -1.202 -1.183 -0.148", "Ge 0.583 -0.986 -0.083", "Si 1.696 -1.013 -2.204", "O 1.014 -2.283 1.068", "Si 2.298 -2.837 1.940", "Si 0.510 0.919 2.426", "O -1.781 3.260 0.074", "O 0.830 0.536 0.843", "O -0.324 1.767 -3.113", "O 0.808 2.844 -0.811", "O -2.377 1.016 -1.460", "H -1.909 -3.642 0.235", "H -2.113 -2.105 2.093", "H -3.592 -1.897 0.183", "H 2.661 -2.132 -2.116", "H 2.380 0.285 -2.368", "H 0.669 -1.260 -3.236", "H 1.870 -3.016 3.348", "H 3.423 -1.871 1.882", "H 2.743 -4.141 1.390", "H 0.770 2.367 2.581", "H 1.396 0.144 3.328", "H -0.904 0.615 2.755", "H -1.815 3.195 1.040", "H -2.258 1.768 -0.834", "H 0.502 2.500 -1.684", "H -0.660 2.440 -3.723", "H -0.821 3.210 -0.159", "H 0.943 2.039 -0.271", "H -2.000 0.240 -0.996", "H -1.118 1.467 -2.600"], "saddle 3": ["Si 3.372 2.057 0.899", "O 2.823 0.845 -0.054", "Ge 1.129 0.220 -0.538", "Si 1.830 -1.477 -2.165", "O 0.881 -0.902 1.010", "Si 2.022 -1.591 1.986", "Si -0.447 2.563 -0.836", "O -2.980 1.481 -0.909", "O -1.447 1.159 -0.649", "O -1.556 -0.466 1.473", "O -2.958 -2.373 0.612", "O -3.869 -1.060 -1.541", "H 4.719 1.691 1.410", "H 3.490 3.331 0.139", "H 2.476 2.296 2.062", "H 2.213 -0.825 -3.449", "H 0.701 -2.406 -2.449", "H 2.990 -2.286 -1.698", "H 3.030 -2.324 1.181", "H 2.722 -0.575 2.812", "H 1.324 -2.539 2.890", "H 0.343 2.659 -2.090", "H -1.519 3.593 -0.975", "H 0.351 3.035 0.326", "H -3.277 1.721 -0.011", "H -3.555 -0.142 -1.356", "H -1.626 0.212 0.741", "H -2.142 -1.279 1.169", "H -3.345 -1.963 -0.213", "H -3.714 -2.592 1.179", "H -3.424 -1.320 -2.362", "H -0.560 -0.743 1.406"]}, "run_times": ["search by a learned potential (OrbMol-v2) plus a model of solvation (32 atoms): 643 s on 32 vCPUs (AMD EPYC).", "convergence of saddles, with the descents to their ends, by B3LYP-D4 in C-PCM water, in PySCF, 12 runs (32 atoms): 364 to 5,144 s each on 16 vCPUs (AMD EPYC, Intel Xeon).", "relaxation of the lowest candidates by B3LYP-D4 in C-PCM water, in PySCF, 5 runs (32 atoms): 513 to 1,363 s each on 16 vCPUs (AMD EPYC, Intel Xeon).", "vibrations by B3LYP-D4 in C-PCM water, in PySCF, 8 runs (32 atoms): 803 to 1,523 s each on 32 vCPUs (AMD EPYC, Intel Xeon).", "def2-TZVPD single points in PySCF, in four functionals in SMD water, and in ωB97M-V also in C-PCM and a vacuum, 13 runs (32 atoms): 747 to 1,153 s each on 8 vCPUs (AMD EPYC, Intel Xeon).", "search by a learned potential (OrbMol-v2) plus a model of solvation, 7 runs (13 to 32 atoms): 121 to 1,142 s each on 16 vCPUs (AMD EPYC, Intel Xeon).", "relaxed scan of a bond by B3LYP-D4 in C-PCM water, in PySCF (32 atoms): 1,092 s on 16 vCPUs (Intel Xeon).", "relaxation of the lowest candidates by B3LYP-D4 in C-PCM water, in PySCF, 2 runs (19 to 20 atoms): 308 to 335 s each on 8 vCPUs (AMD EPYC).", "vibrations by B3LYP-D4 in C-PCM water, in PySCF, 2 runs (19 to 20 atoms): 333 to 484 s each on 16 vCPUs (AMD EPYC, Intel Xeon).", "relaxation of the lowest candidates by B3LYP-D4 in C-PCM water, in PySCF, 3 runs (3 to 13 atoms): 17 to 130 s each on 4 vCPUs (AMD EPYC).", "vibrations by B3LYP-D4 in C-PCM water, in PySCF, 3 runs (3 to 13 atoms): 7 to 184 s each on 4 vCPUs (AMD EPYC, Intel Xeon).", "search by a learned potential (OrbMol-v2) plus a model of solvation, 2 runs (3 to 4 atoms): 10 to 60 s each on 4 vCPUs (AMD EPYC).", "def2-TZVPD single points in PySCF, in four functionals in SMD water, and in ωB97M-V also in C-PCM and a vacuum, 5 runs (3 to 20 atoms): 18 to 504 s each on 4 vCPUs (AMD EPYC, Intel Xeon)."]}